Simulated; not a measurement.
{"formula": "Fr2GeOS2", "space_group": "C2/m", "property": "relaxed structure and formation energy", "method": {"name": "r²SCAN+rVV10", "program": "dft", "known_error": "On compounds with a large volume per atom in our tests, it missed measured formation enthalpies by 0.06 eV per atom and volumes by 1.7% on average."}, "notes": ["A learned potential took the relaxation's first steps, and DFT finished it. No distortion of lower symmetry was looked for, except any that an order of spins or orbitals brings, so the crystal may be unstable against one.", "The values with spin–orbit coupling rest on a further run, with no atom moved. All the others leave it out.", "The hull is built from a list of measured and predicted phases of these elements, in the same method. Most of those were relaxed by a learned potential and then loosely by DFT, which in a few left the potential's cell as it was.", "A label such as Fr1 counts that element's sites, in the structure's order.", "Our list of phases has no other structure of this formula, so none was compared.", "Nearly all the compounds of Fr from which the hull is built are copies of like elements' compounds, so a missing competing phase is likelier than usual.", "Francium has no stable isotope, so this crystal is radioactive.", "The gap in r²SCAN+rVV10 is typically 20 to 30% too narrow, by our tests."], "structure": {"cell": {"a": 14.262, "b": 7.1, "c": 9.984, "beta": 130.51}, "sites": [["Fr", "4i", 0.0619, 0, 0.3073], ["Fr", "4i", 0.2948, 0, 0.1907], ["Ge", "4i", 0.3944, 0, 0.8339], ["O", "4g", 0, 0.3203, 0], ["S", "4i", 0.2176, 0, 0.7691], ["S", "4i", 0.3923, 0, 0.6162]], "relaxed_in": "r²SCAN+rVV10", "before_relaxation": {"source": "a guess, made by putting other elements into another crystal's structure, with its cell estimated from like compounds, by learned potentials and a fit to DFT's volumes", "space_group": "C2/m", "cell": {"a": 14.364, "b": 7.18, "c": 10.09, "beta": 129.27}, "sites": [["Fr", "4i", 0.0663, 0, 0.3201], ["Fr", "4i", 0.2932, 0, 0.19], ["Ge", "4i", 0.3953, 0, 0.8354], ["O", "4g", 0, 0.3186, 0], ["S", "4i", 0.2181, 0, 0.7745], ["S", "4i", 0.3948, 0, 0.6164]]}}, "values": {"formation_energy_eV_per_atom": -1.395, "energy_above_hull_meV_per_atom": 0, "band_gap_eV": 3.02, "gap_is_direct": true, "least_direct_gap_eV": 3.02, "density_g_per_cm3": 5.17, "volume_Å3_per_atom": 32.03, "magnetic_order": "none", "formation_energy_with_spin_orbit_eV_per_atom": -1.397, "band_gap_with_spin_orbit_eV": 3.0, "least_direct_gap_with_spin_orbit_eV": 3.0, "dimensions_of_bonding": 3, "is_polar": false, "nearest_neighbours_Å": {"Ge–O": 1.84, "Ge–S": 2.15, "Fr–O": 3.44, "Fr–S": 3.51}, "neighbours": {"Fr1": "2 O at 3.44 Å and 5 S at 3.54 to 3.60 Å", "Fr2": "5 S (1 at 3.51, 1 at 3.53 and 3 at 3.59 Å) and 2 O at 4.01 Å [2 more O at 4.59 Å]", "Ge": "2 O at 1.84 Å (88° apart) and 2 S at 2.15 and 2.16 Å [GeO₂S₂ tetrahedron, angles 88 to 117°]", "O": "2 Ge at 1.84 Å (92° apart) and 4 Fr (2 at 3.44 and 2 at 4.01 Å)", "S1": "1 Ge at 2.16 Å and 5 Fr (1 at 3.54 and 4 at 3.59 Å)", "S2": "1 Ge at 2.15 Å and 5 Fr at 3.51 to 3.60 Å"}, "shortest_distances_of_other_pairs_Å": {"Ge–Ge": 2.66}, "lowest_mixture_of_other_formulas": [{"formula": "Fr3GeS3", "space_group": "C2/c", "share_of_atoms": 0.667, "formation_energy_eV_per_atom": -1.191, "structure_is_by_analogy": true}, {"formula": "GeO2", "space_group": "P4_2/mnm", "share_of_atoms": 0.179, "formation_energy_eV_per_atom": -1.903, "structure_is_from": "the Materials Project"}, {"formula": "Fr2SO4", "space_group": "Pnma", "share_of_atoms": 0.083, "formation_energy_eV_per_atom": -2.056, "structure_is_by_analogy": true}, {"formula": "Fr2GeS3", "space_group": "C2/m", "share_of_atoms": 0.071, "formation_energy_eV_per_atom": -1.115, "structure_is_by_analogy": true}], "energy_above_that_mixture_meV_per_atom": -10}, "notes_on_the_results": {"notes": ["Through its 2 O and 2 S, Ge shares an edge with 1 Ge. That count leaves out Fr.", "The formation energy is relative to bcc Fr (a calculated form, as the solid has never been made), diamond Ge, O₂ molecules and orthorhombic S₈.", "The relaxed crystal is itself among the listed phases, one built by analogy with a form of Cs₂GeOS₂.", "No moments survive from a start with parallel spins.", "The band gap is direct, at Γ."]}, "run_times": {"relaxation_and_ground_state": ["The learned potential PET-MAD, first guess at the structure, which DFT may not use (12 atoms): 7 s on 4 vCPUs (AMD EPYC).", "r²SCAN+rVV10 single point, 2 runs (12 atoms): 52 s (18 k-points) and 2.8 min (24 k-points, spin-polarised) on 4 vCPUs (Intel Xeon).", "r²SCAN+rVV10 single point (12 atoms, 108 k-points): 20 s on 16 vCPUs (Intel Xeon).", "r²SCAN+rVV10 relaxation (12 atoms, 24 k-points, 8 steps): 75 s on 16 vCPUs (Intel Xeon).", "r²SCAN+rVV10 single point with band energies (12 atoms, 36 k-points, bands at 61 k-points): 46 s on 16 vCPUs (Intel Xeon).", "r²SCAN+rVV10 single point with band energies (12 atoms, 36 k-points, bands at 5 k-points): 49 s on 4 vCPUs (Intel Xeon).", "r²SCAN+rVV10+SOC single point with band energies (12 atoms, 18 k-points, bands at 11 k-points): 72 s on 16 vCPUs (Intel Xeon).", "Together these used 75 vCPU-minutes."]}}